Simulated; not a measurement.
{"material": "amorphous Zr₅₅Ta₂₁Al₁₇Lu₇ oxide", "nominal_atomic_percent": {"Al": 5.7, "Lu": 2.35, "O": 66.5, "Ta": 7.04, "Zr": 18.43}, "how_its_cells_were_made": "The learned potential PET-MAD-S 1.6 cooled 6 melts of about 100 atoms (starting temperature 3500 to 4000 K) at 78 to 89 K/ps, with its pressure corrected to DFT's, to 45% of their starting temperature, and then to 300 K in a few ps. VASP, in r²SCAN+rVV10 without spin, then relaxed each glass's atoms and volume at 0 K. Springs kept the hot anions from pairing. So fast a quench leaves more disorder than a real glass has, and the composition may really crystallise or unmix.", "cell": "Number 6 of 6. One cell's values scatter about the glass's.", "atoms_in_the_cell": {"Al": 5, "Lu": 2, "O": 66, "Ta": 7, "Zr": 19}, "structure": {"method": "A learned potential's quench, last relaxed in r²SCAN+rVV10 by our DFT code.", "cubic_cell_side_angstrom": 10.884, "positions_angstrom": {"Al": [[9.32, 4.79, 0.58], [0.87, 5.52, 2.85], [7.02, 3.15, 6.87], [4.83, 2.28, 8.92], [7.28, 5.92, 2.01]], "Lu": [[7.85, 2.02, 0.19], [5.44, 0.01, 6.23]], "O": [[5.97, 2.65, 10.21], [9.59, 5.79, 9.99], [0.63, 4.67, 4.36], [0.4, 6.21, 7.79], [2.82, 4.45, 7.54], [3.73, 7.81, 1.17], [2.51, 5.08, 2.3], [1.11, 9.9, 4.94], [6.96, 1.38, 7.06], [5.34, 3.43, 7.67], [5.27, 2.57, 4.33], [8.22, 3.78, 8.04], [7.56, 4.32, 0.79], [8.01, 2.74, 5.17], [1.66, 0.28, 10.5], [8.94, 6.38, 1.51], [0.08, 8.36, 9.41], [0.48, 3.72, 6.88], [3.43, 10.8, 5.31], [0.64, 7.25, 2.65], [3.4, 4.96, 5.11], [6.08, 8.42, 9.56], [2.85, 2.14, 3.32], [2.78, 6.95, 7.06], [7.89, 4.86, 3.46], [1.62, 6.46, 10.33], [0.19, 5.09, 1.24], [4.58, 9.01, 6.96], [6.4, 4.52, 5.81], [9.95, 2.71, 3.29], [3.2, 2.74, 9.58], [6.09, 6.33, 0.66], [0.86, 7.35, 5.41], [0.73, 0.55, 2.64], [4.5, 0.74, 8.12], [7.21, 1.99, 2.23], [7.73, 0.24, 9.71], [5.75, 6.92, 5.92], [1.39, 2.59, 1.07], [3.18, 8.49, 9.45], [5.62, 4.5, 2.63], [9.28, 9.48, 3.23], [4.2, 0.23, 10.71], [10.29, 0.06, 8.67], [0.96, 1.61, 5.22], [9.12, 8.76, 0.07], [6.84, 7.16, 3.25], [9.58, 0.58, 0.84], [7.81, 6.79, 7.51], [9.67, 3.05, 0.44], [9.74, 1.51, 6.63], [3.18, 8.07, 4.04], [6.8, 9.59, 1.72], [3.02, 10.5, 2.47], [0.82, 8.96, 0.88], [6.55, 10.09, 4.55], [0.82, 3.86, 9.66], [3.91, 3.09, 1.25], [8.45, 7.91, 5.01], [5.11, 6.43, 8.39], [9.76, 9.79, 6.37], [3.95, 5.2, 10.51], [7.1, 9.57, 7.31], [9.29, 5.12, 5.88], [1.71, 9.43, 7.6], [1.81, 1.21, 7.92]], "Ta": [[7.46, 9.0, 3.43], [2.12, 0.6, 4.08], [10.62, 1.92, 1.78], [6.92, 3.12, 3.65], [1.74, 3.1, 8.29], [1.56, 7.51, 8.7], [6.15, 7.9, 7.54]], "Zr": [[0.46, 0.18, 6.75], [10.69, 10.22, 10.5], [10.29, 8.63, 4.79], [3.82, 3.89, 3.42], [5.49, 4.23, 0.52], [1.44, 5.5, 6.09], [2.38, 8.52, 2.27], [9.24, 5.45, 8.03], [4.66, 5.2, 6.8], [10.08, 3.13, 5.32], [4.59, 7.15, 10.43], [2.79, 8.66, 5.82], [10.59, 7.23, 0.53], [7.59, 6.08, 5.12], [8.46, 0.17, 7.65], [7.32, 9.46, 10.74], [2.13, 4.41, 0.3], [3.0, 1.14, 1.05], [3.08, 10.56, 9.07]]}}, "density": {"method": "The volume that VASP's r²SCAN+rVV10 gave after the learned potential's quench.", "known_error": "It was 4% from the measured density (root mean square) in 45 oxide glasses and dense films.", "g_per_cm3": 5.85}, "thermal_conductivity": {"method": "Calculated by the harmonic theory of Allen and Feldman, in r²SCAN+rVV10 without spin, by our plane-wave PAW DFT code. That relaxed the cell's atoms again at its volume, to 0.003 eV/Å, and found its force constants by perturbation theory, at 500 eV and Γ. They were interpolated to 4×4×4 wavevectors, with the long-ranged forces of the Born charges. A mode's diffusivity sums its couplings to the others by the heat flux, and we gave that sum's delta function a Gaussian's standard deviation of 1.2 meV, which is four spacings of the lower half of the modes. The modes have Bose–Einstein statistics, and the structure is frozen at every temperature. Anharmonicity, the long free paths of sound waves, any electrons' heat and a film's interfaces are left out.", "known_error": "It usually reads low, and it failed its check on films. For about 55 bulk oxide glasses at room temperature, it gave a median 0.8 of the measured value, and 0.65 to 1.1 for eight in ten. About a quarter of those were measured as diffusivities, which we multiplied by our own heat capacities. For 19 oxide and nitride films the median was 0.8 too, but that range was 0.5 to 1.6, and it predicted the changes between one laboratory's films no better than assuming none. In–Zn and In–Ga–Zn oxides read 0.45 to 0.75, and no oxide of Hf or Zr could be checked. Other temperatures are nearly unchecked, and the cold values can be much lower still, as Si₃N₄'s was at 100 K.", "at_300_k_w_per_m_k": 0.85, "along_x_y_and_z_at_300_k_w_per_m_k": [0.844, 0.844, 0.863], "by_temperature_w_per_m_k": {"100 K": 0.407, "150 K": 0.573, "200 K": 0.696, "250 K": 0.785, "300 K": 0.85, "400 K": 0.933, "500 K": 0.981, "600 K": 1.01}}, "dielectric_response": {"method": "Perturbation theory in r²SCAN+rVV10 by our DFT code, on a shifted 2×2×2 mesh, with the ions' part from the harmonic modes at Γ. One soft mode can dominate that part in a cell.", "known_error": "These weren't themselves checked against measurements. In 356 oxide cells both constants were a median 2% above those of a method in VASP, whose static constant erred by about 25% against measured oxides. That one was 1.6 to 1.8 times too high for five of nine films with much La or Zr, and only 0.4 to 0.6 of the four highest measured constants, those of Nb₂O₅, SrTa₂O₆, LaLuO₃ and a bismuth borate.", "electronic_dielectric_constant": 4.16, "static_dielectric_constant": 17.0, "mean_born_charges_e": {"Al": 3.1, "Lu": 3.98, "O": -2.42, "Ta": 5.64, "Zr": 5.08}}, "run_times": ["r²SCAN+rVV10 relaxation, perturbation theory with a field and Allen–Feldman sums in our DFT code (99 atoms): 532 s on 16 vCPUs (AMD EPYC)."]}